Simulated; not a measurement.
{"reaction": "LaCp2(OSiMe3) → LaCp2 + OSiMe3", "what": "Loss of OSiMe3 from bis(cyclopentadienyl)(trimethylsiloxo)lanthanum as a radical, in the gas", "ligands": {"Cp": "cyclopentadienyl", "OSiMe3": "trimethylsiloxo"}, "about": "Each species is calculated as one uncharged molecule in vacuum, in its lowest form found, whatever its form in a real solid, liquid or vapour. Molecules are chosen to fill series, and some have never been made.", "series": ["Loss of OSiMe3 from MCp2(OSiMe3) as a radical, in the gas", "Loss of X from LaCp2X as a radical, in the gas", "Loss of OSiMe3 from La(OSiMe3)Z2 as a radical, in the gas"], "method": {"program": "The DFT code, in Gaussian basis sets, with all electrons and scalar relativity (X2C).", "structures": "Shapes, conformers and spins were searched with the learned potential OrbMol-v2. The lowest few of each spin were then relaxed in PBE0-D3(BJ), which also gave the harmonic vibrations. That used x2c-TZVPPall on C and H, and the energies' basis on other atoms.", "energies": "Single points on those structures, each with a search for lower electronic states, in x2c-TZVPPall (quadruple zeta from K on) with added diffuse functions, and with no counterpoise correction. Open shells are unrestricted, and so is a singlet where that lowers it. Each species has the spin that is lowest in ωB97M-V, which is the main method. ωB97M(2) is a double hybrid. Its second-order term can fail badly for a partly filled d shell, above all in the first row.", "CCSD(T)": "On restricted Hartree–Fock orbitals, in x2c-TZVPPall, plus MP2's change on going to x2c-QZVPPall with added diffuse functions. Hf to Hg instead have cc-pwCVTZ-PP and cc-pwCVQZ-PP, with core potentials. The valence is correlated, with any shells just under it, and the rest is frozen. It isn't extrapolated to a complete basis.", "thermal_terms": "An ideal gas at 1 bar, of rigid rotors with PBE0-D3(BJ)'s unscaled harmonic vibrations. The entropy of modes under about 100 cm⁻¹ is damped by Grimme's formula. Only one conformer counts, so entropies and free energies of floppy molecules are rough. All the methods share these terms, and the spin–orbit shift.", "charges_and_bond_orders": "Intrinsic charges and spin populations come from the DFT code's own form of intrinsic atomic orbitals, and bond orders are Wiberg–Mayer indices in similar orbitals.", "spin_orbit_coupling": "Its shift is that of self-consistent two-component PBE0, in a triple-zeta basis with spin–orbit core potentials on heavy atoms. A light degenerate radical has its first-order lowering instead, and a free F, Cl or Br atom has its hydride's shift plus that lowering (an atom's from the DFT code's built-in PBE atom)."}, "check_against_measurements": "This reaction counts as unchecked, as the check had too few cases like it. On 30 measured transition metals' bond enthalpies (nearly all to F, Cl or methyl, and none of them to Zr or Hf), ωB97M-V is off by a mean of 18 kJ/mol (4.8%), and passes the marks that were set beforehand.", "check_of_the_search": "Of 139 random reactions that were searched again, with 2.5 times the effort and other random starts, 0 of 263 species and 2 of 32 saddles came out over 4 kJ/mol lower. The largest fall in a barrier was 41 kJ/mol (13%). The reaction enthalpies moved by a mean of 0.1 kJ/mol (0.04%). That leaves out 1 whose repeat hadn't ended.", "doubts": ["Some of these results are doubtful; see the notes after them."], "products_less_reactants": {"enthalpy_at_298_K_kJ_per_mol": {"ωB97M-V": 551.5, "PBE0-D3(BJ)": 522.0, "r²SCAN-D4": 518.2, "ωB97M(2)": 545.3, "CCSD(T)": 554.6}, "its_parts_kJ_per_mol": {"ωB97M-V electronic energy": 559.0, "spin–orbit shift": -0.9, "PBE0-D3(BJ) zero-point energy": -5.1, "heating to 298 K": -1.5}, "ωB97M-V_Gibbs_energy_at_1_bar_kJ_per_mol": {"298 K": 500, "500 K": 462, "700 K": 423}, "D3(BJ)_dispersion's_part_of_PBE0's_value_kJ_per_mol": 14.7}, "the_broken_bond_in_PBE0-D3(BJ)": {"ligand": "OSiMe3", "distances_Å": {"La–O": 2.158}, "bond_order": 0.97, "relaxed_force_constant_N_per_m": 217, "ligand's_intrinsic_charge_e": -0.42, "ligand's_Bader_charge_e": -0.73, "electronic_energy_to_part_the_unrelaxed_fragments_kJ_per_mol": 542, "their_relaxation_afterwards_kJ_per_mol": {"the rest": -6, "the ligand": -7}}, "ceilings_on_the_rate": {"method": "A rough ceiling, as no path was searched: the equilibrium constant, times the rate at which the two products would rejoin if every collision of hard spheres 5 Å across did so, and at most kT/h. A barrier to rejoining, a change of spin or the need to line up makes the real rate lower, perhaps by powers of ten. It's the forward rate alone, in the high-pressure limit, so a small molecule at a reactor's pressure can be far slower, and a surface far faster. The rates aren't checked against measurements, and an error of 10 kJ/mol changes one 8-fold at 300 °C. The methods share their entropies, whose error can be tenfold too, and isn't in the spread.", "200 °C": {"log10_of_the_rate_per_s": {"ωB97M-V": -41.9, "PBE0-D3(BJ)": -38.6, "r²SCAN-D4": -38.2, "ωB97M(2)": -41.2, "CCSD(T)": -42.2}, "spread_across_methods_in_powers_of_ten": 4.0, "in_ωB97M-V": {"set_by": "the products' parting", "ΔH_kJ_per_mol": 549, "log10_of_the_prefactor_of_exp(−ΔH/RT)_per_s": 18.8}}, "300 °C": {"log10_of_the_rate_per_s": {"ωB97M-V": -31.1, "PBE0-D3(BJ)": -28.5, "r²SCAN-D4": -28.1, "ωB97M(2)": -30.6, "CCSD(T)": -31.4}, "spread_across_methods_in_powers_of_ten": 3.3, "in_ωB97M-V": {"set_by": "the products' parting", "ΔH_kJ_per_mol": 548, "log10_of_the_prefactor_of_exp(−ΔH/RT)_per_s": 18.8}}, "400 °C": {"log10_of_the_rate_per_s": {"ωB97M-V": -23.6, "PBE0-D3(BJ)": -21.3, "r²SCAN-D4": -21.0, "ωB97M(2)": -23.1, "CCSD(T)": -23.8}, "spread_across_methods_in_powers_of_ten": 2.8, "in_ωB97M-V": {"set_by": "the products' parting", "ΔH_kJ_per_mol": 547, "log10_of_the_prefactor_of_exp(−ΔH/RT)_per_s": 18.8}}}, "species": [{"species": "LaCp2(OSiMe3)", "name": "bis(cyclopentadienyl)(trimethylsiloxo)lanthanum", "formula": "C13H19LaOSi", "spin": "singlet", "starts_relaxed": {"by the learned potential": 32, "by DFT, until clearly higher": 2}, "in_PBE0-D3(BJ)": {"bonds_to_the_centre": [{"ligand": "Cp", "count": 1, "binds": "by 5 of its 5 possible donor atoms", "distances_Å": {"La–C": [2.809, 2.812, 2.815, 2.818, 2.824]}, "sum_of_those_bonds'_orders": 1.03, "ligand's_intrinsic_charge_e": -0.41}, {"ligand": "Cp", "count": 1, "binds": "by 5 of its 5 possible donor atoms", "distances_Å": {"La–C": [2.81, 2.814, 2.817, 2.819, 2.836]}, "sum_of_those_bonds'_orders": 1.02, "ligand's_intrinsic_charge_e": -0.42}, {"ligand": "OSiMe3", "count": 1, "distances_Å": {"La–O": 2.158}, "bond_order": 0.97, "relaxed_force_constant_N_per_m": 217, "ligand's_intrinsic_charge_e": -0.42}], "angles_degrees": {"Cp–La–Cp": [128], "Cp–La–O": [115, 117]}, "centre's_charge_e": {"intrinsic": 1.24, "Bader": 2.0}, "dipole_moment_D": 0.4, "highest_filled_level_eV": -6.48, "orbital_gap_eV": 5.13, "zero_point_energy_kJ_per_mol": 737.1, "entropy_at_298_K_J_per_mol_K": 636, "strongest_harmonic_infrared_bands_[cm⁻¹,km/mol]": [[783, 335], [789, 137], [852, 183], [957, 1026], [1268, 133]], "atoms_Å": "La 0.000 0.000 0.000; C -1.690 0.642 -2.162; C -0.859 -0.393 -2.649; C 0.445 0.116 -2.777; C 0.426 1.463 -2.360; C -0.896 1.790 -1.991; H -2.754 0.574 -1.984; H -1.176 -1.394 -2.906; H 1.310 -0.431 -3.124; H 1.269 2.141 -2.365; H -1.239 2.755 -1.645; C 0.207 1.046 2.600; C -0.467 2.053 1.872; C -1.757 1.579 1.568; C -1.874 0.275 2.088; C -0.661 -0.050 2.735; H 1.210 1.112 2.998; H -0.077 3.031 1.627; H -2.522 2.120 1.030; H -2.756 -0.349 2.042; H -0.440 -0.975 3.247; C 3.392 -2.772 -1.600; Si 2.662 -2.688 0.124; C 1.931 -4.354 0.567; C 4.010 -2.255 1.350; O 1.494 -1.547 0.166; H 4.179 -3.527 -1.667; H 2.624 -3.023 -2.336; H 3.828 -1.811 -1.886; H 1.145 -4.636 -0.138; H 1.492 -4.333 1.568; H 2.690 -5.140 0.552; H 4.463 -1.290 1.108; H 4.806 -3.005 1.352; H 3.607 -2.191 2.363"}}, {"species": "LaCp2", "name": "bis(cyclopentadienyl)lanthanum", "formula": "C10H10La", "spin": "doublet", "⟨S²⟩_in_ωB97M-V": 0.751, "starts_relaxed": {"by the learned potential": 32, "by DFT, until clearly higher": 2}, "in_PBE0-D3(BJ)": {"bonds_to_the_centre": [{"ligand": "Cp", "count": 1, "binds": "by 5 of its 5 possible donor atoms", "distances_Å": {"La–C": [2.745, 2.759, 2.76, 2.773, 2.783]}, "sum_of_those_bonds'_orders": 1.26, "ligand's_intrinsic_charge_e": -0.35}, {"ligand": "Cp", "count": 1, "binds": "by 5 of its 5 possible donor atoms", "distances_Å": {"La–C": [2.728, 2.752, 2.758, 2.793, 2.802]}, "sum_of_those_bonds'_orders": 1.25, "ligand's_intrinsic_charge_e": -0.35}], "angles_degrees": {"Cp–La–Cp": [129]}, "centre's_charge_e": {"intrinsic": 0.71, "Bader": 1.33}, "centre's_intrinsic_spin_population": 0.95, "dipole_moment_D": 2.79, "highest_filled_level_eV": -3.16, "orbital_gap_eV": 1.9, "zero_point_energy_kJ_per_mol": 436.6, "entropy_at_298_K_J_per_mol_K": 441, "strongest_harmonic_infrared_bands_[cm⁻¹,km/mol]": [[261, 32], [764, 126], [778, 149], [796, 33], [1033, 91]], "atoms_Å": "La 0.000 0.000 0.000; C 1.328 -2.401 0.289; C 1.629 -1.962 -1.016; C 0.455 -2.049 -1.793; C -0.576 -2.543 -0.972; C -0.040 -2.754 0.316; H 2.026 -2.481 1.109; H 2.596 -1.629 -1.365; H 0.362 -1.790 -2.837; H -1.592 -2.738 -1.283; H -0.574 -3.156 1.167; C 0.038 2.046 -1.839; C -0.129 2.722 -0.611; C 1.061 2.590 0.130; C 1.968 1.827 -0.629; C 1.338 1.495 -1.848; H -0.683 1.994 -2.641; H -1.011 3.268 -0.305; H 1.253 3.006 1.110; H 2.974 1.563 -0.339; H 1.782 0.935 -2.658"}}, {"species": "OSiMe3", "name": "trimethylsiloxyl radical", "formula": "C3H9OSi", "smiles": "C[Si](C)(C)[O]", "spin": "doublet", "⟨S²⟩_in_ωB97M-V": 0.754}], "notes_on_the_results": {"doubts": ["CCSD(T) is unsure for LaCp2, whose T1 diagnostic is 0.070."]}, "run_times": ["search over shapes, conformers and spins, with the learned potential OrbMol-v2, 3 runs (14 to 35 atoms): 21 to 426 s each on 4 vCPUs (AMD EPYC).", "PBE0-D3(BJ) relaxations and vibrations, in the DFT code, 2 runs (21 to 35 atoms): 525 to 1,216 s each on 16 vCPUs (AMD EPYC).", "single points in four functionals, with PBE0's charges and bond orders, in the DFT code, 2 runs (21 to 35 atoms): 371 to 377 s each on 16 vCPUs (AMD EPYC).", "PBE0-D3(BJ) relaxations and vibrations, in the DFT code (14 atoms): 65 s on 4 vCPUs (AMD EPYC).", "single points in four functionals, with PBE0's charges and bond orders, in the DFT code (14 atoms): 90 s on 4 vCPUs (AMD EPYC).", "PBE0 single points without and with spin–orbit coupling, in the DFT code (35 atoms): 51 s on 16 vCPUs (AMD EPYC).", "CCSD(T) in a triple-zeta basis, and MP2 in a quadruple-zeta one, in the DFT code (35 atoms): 119 s on one H200.", "PBE0 single points without and with spin–orbit coupling, in the DFT code (21 atoms): 123 s on 8 vCPUs (AMD EPYC).", "CCSD(T) in a triple-zeta basis, and MP2 in a quadruple-zeta one, in the DFT code (21 atoms): 235 s on one H100.", "PBE0 single points without and with spin–orbit coupling, in the DFT code (14 atoms): 49 s on 4 vCPUs (AMD EPYC).", "CCSD(T) in a triple-zeta basis, and MP2 in a quadruple-zeta one, in the DFT code (14 atoms): 172 s on 16 vCPUs (AMD EPYC).", "PBE0-D3(BJ) single points of the two unrelaxed fragments, in the DFT code (21 atoms): 53 s on 16 vCPUs (AMD EPYC)."]}